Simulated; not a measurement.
{"formula": "La3Pd2AgIn3", "space_group": "P-62m", "property": "optical response and colour of a metal", "method": {"name": "r²SCAN", "program": "dft", "known_error": "In our tests on 21 metals, its reflectance near 633 nm missed the measured one by 4 percentage points in the median, but by 19 to 28 in copper, TiN and AuAl₂, and in an earlier test by 38 in VN."}, "notes": ["The spectrum is that of independent particles, without local fields or spin–orbit coupling. The free electrons' damping isn't calculated, but taken as 0.1 eV. The transitions between bands are smeared by 0.1 eV, and their lifetimes, which would smooth peaks and dips, are left out.", "A reflectance is a flat surface's at normal incidence, and the colour is that of its mirror reflection in daylight. They and ε are means over polarisations. The film is free-standing and has that mean ε, and the sunlight is AM1.5G. The sphere is far smaller than the wavelength, and a value for a range is a mean over photon energy.", "r²SCAN misplaces the f levels of La, so the transitions from or to them are unreliable.", "The lowest plasmon is taken as the first energy at which ε₁ rises through zero with an ε₂ under 2, or under 5 if that zero is sharp. The strongest peak of energy loss can lie far higher. Over 8 eV ε₁ often grazes zero, so the plasmon can be many eV wide, and another zero could have counted. Its energy hasn't been tested against measurement."], "values": {"unscreened_plasma_energy_of_free_electrons_eV": 3.16, "least_unscreened_plasma_energy_over_polarisations_eV": 2.15, "polarisation_of_plasmon_and_onset": "along c", "lowest_plasmon_eV": 11.71, "interband_onset_eV": null, "reflectance_percent": {"450 nm": 47, "550 nm": 57, "633 nm": 56, "650 nm": 55}, "permittivity_at_633_nm": {"ε1": -1.6, "ε2": 21}, "interband_ε2": {"0.5 eV": 33, "0.75 eV": 29, "1 eV": 31, "1.25 eV": 37, "1.5 eV": 29, "2 eV": 21, "3 eV": 12, "5 eV": 6.5}, "plasmonic_quality_−ε1/ε2_at_633_nm": 0.08, "colour_CIELAB": {"L*": 79, "a*": -1, "b*": 8, "C*": 8}, "sunlight_absorbed_by_an_opaque_piece_percent": 43, "daylight_through_a_10_nm_film_percent": 26, "width_of_hyperbolic_range_eV": 0.0, "absorption_of_a_small_sphere_in_water_um2_per_um3": {"400 to 700 nm": 18, "700 to 1350 nm": 4.9}, "mean_interband_ε2_from_800_to_2500_nm": 32}, "structure": {"cell": {"a": 7.889, "c": 4.131}, "sites": [["La", "3f", 0.4178, 0, 0], ["Pd", "2d", "1/3", "2/3", 0.5], ["Ag", "1a", 0, 0, 0], ["In", "3g", 0.7466, 0, 0.5]], "relaxed_in": "r²SCAN", "starting_structure": "a calculated one from the Open Quantum Materials Database"}, "ground_state": {"method": "r²SCAN", "program": "dft", "energy_above_hull_meV_per_atom": 0, "magnetic_order": "none"}, "notes_on_the_results": {"notes": ["The free electrons' plasma energy is 3.16 eV (2.1 across c and 4.6 along c). The plasmon is given for light polarised along c, where the crystal conducts best. That polarisation's ε₁ first rises through zero at 1.00 eV, but with an ε₂ of 28 that is too damped to count as a plasmon. The lowest zero that is sharp, or has little loss, is the plasmon at 11.71 eV.", "Up to 8 eV, the mean ε₂ of the transitions between bands has a local peak of 37 at 1.2 eV. For light polarised along c, the ε₂ of the transitions between bands is already over 1 at 0.3 eV, the lowest energy that is looked at, so no onset is given. A clear window, in which it stays under 1 just above the plasmon, is looked for only where the plasmon lies under 5 eV.", "At 633 nm, depending on the polarisation, it reflects 57% across c and 53% along c, a contrast of 4 points.", "The absorption of a small sphere of it in water has no strong, clear peak between 0.5 and 5 eV, but rises to 82 μm² per μm³ by 5 eV. The sphere's plasmon needs ε₁ near −3.5 and a small ε₂.", "From 2.44 eV to 3.25 eV, ε₁ is negative for one polarisation and positive for another, and that is the widest of several such stretches. But to count as hyperbolic it has to be larger in size than ε₂ in both, and no such range is 0.05 eV wide. Within that stretch it comes nearest at 2.87 eV, where ε is −2.8 + 13i across c and 2.4 + 12i along c."]}, "run_times": {"this_property": ["r²SCAN single point with independent-particle optics (9 atoms, 396 k-points, 173 bands, k·p interpolation between the k-points): 2.3 min on 4 vCPUs (AMD EPYC)."]}}